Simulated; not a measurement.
{"property": "core-level binding energies and their shifts (XPS)", "surface": "hydroxylated anatase TiO₂(001), with 4.7 terminal OH per nm²", "species": "What this step leaves on the surface.", "step": "First ligand exchange, on hydroxylated anatase TiO₂(001), with 4.7 terminal OH per nm²: HfCl₄ binds at O–H and loses Cl as HCl", "equation": "O–H* + HfCl₄ → O–HfCl₃* + HCl", "notation": "A star marks what is bound to the surface.", "molecules": ["HfCl₄, hafnium tetrachloride", "HCl, hydrogen chloride"], "structure_from": "r²SCAN+rVV10 in our DFT code relaxed it, after a search with a learned potential. In that functional the step's energy is -0.75 eV, where a negative one is downhill. That doesn't show that the step occurs, and the product may have lower forms.", "series": ["Core levels after a step on several surfaces: HfCl₄ binds at X–H and loses Cl as HCl, changing the surface", "Core levels after a step on hydroxylated anatase TiO₂(001), with 4.7 terminal OH per nm²: MCl₄ binds at O–H and loses Cl as HCl, changing the central atom M", "Core levels after a step on hydroxylated anatase TiO₂(001), with 4.7 terminal OH per nm²: HfL₄ binds at O–H and loses L as HL, changing the ligand L"], "slab": "The slab was cut from the bulk crystal, with 4 trilayers, of which the lowest 2 are held. Split water has opened every third row of its Ti–O–Ti bridges, at places that were sought with the learned potential PET-MAD and ranked in r²SCAN+rVV10. Its back has the same ending, which is held too. Here its cell has 78 O, 36 Ti, 11 H, Hf and 3 Cl in all, on 1.28 nm², which makes 0.78 of the added species per nm². The spacing of the opened rows is this cell's, and the slab leaves out the real clean face's reconstruction. One OH in six gives no hydrogen bond.", "definition": "A binding energy is the energy that takes one electron out of that atom's core shell, with the other electrons relaxed and the nuclei held, as in the main line of an X-ray photoelectron spectrum (XPS). It counts from the clean face's vacuum level, with the substrate's own lines held where they are on the clean face, as spectra are aligned in practice. A measured spectrum counts from the sample's Fermi level, and so lies several eV lower, so it's the distances between the lines here, the substrate's included, that compare with one. A shift is this line less the other, so that a positive one is a higher binding energy. Its initial-state part is the change in the depth of the shell's Kohn–Sham level without a hole, and its final-state part is the rest, which is negative where the hole is better screened. Satellites, multiplets and vibrations are left out.", "method": "Plane-wave PAW DFT in VASP 6.6.1, in r²SCAN, HSE06 and PBEsol, all on that one structure, with a cutoff of 450 eV, real-space projectors, Gaussian smearing of 0.05 eV, a shifted 2×2 mesh, and the Coulomb kernel cut off across the vacuum. The PAW files are O, Ti_sv, H, Hf_sv_GW and Cl_GW. Each energy is the difference of two self-consistent total energies, with and without the hole (ΔSCF). The hole is spherical and has no spin, and the rest of the core is frozen. The runs have no spin. The electron leaves the slab. Our own classical correction turns the thin slab, with a hole in every cell, into a thick solid with one hole. It treats the hole as a charge in a layered dielectric (after Komsa and Pasquarello, Phys. Rev. Lett. 110, 095505, 2013), whose permittivity is the slab's own answer to a field in r²SCAN. With a hole the bands' fillings are held, with few or no empty bands, so VASP's warnings of too few bands and of their order are expected. The energy is minimised until a step gains under 3 meV, or for at most 16 steps (twice, if those still gain over 30), in PBEsol from the ground state's orbitals, and then in each other functional from the last one's. That aims at the state which grows out of the ground state, though where the hole pulls an empty level down, electrons can drift into it. HSE06 took one point of that mesh, plus r²SCAN's change from there to the whole mesh. Charges are Bader's, from critic2, and count the hole's own. They're only a rough guide to a shift, since a hole makes its atom's basin swell, and the border between two atoms of one element moves easily. So a species' gain of Bader electrons overstates what the hole draws from the slab, most of all where its atom is bonded to the surface. A bond here is a distance within about 0.4 Å of the sum of two covalent radii.", "scale": "The calculation gives only differences, so each functional is made to match one measured line of each element, which no shift depends on: Hf 4f7/2 at 14.2 eV from the Fermi level in hafnium (as given by the X-Ray Data Booklet), with HSE06 made to match r²SCAN on HfCl4 gas instead; Cl 2p3/2 at 207.39 eV in HCl gas (as given by Beach, 1985); O 1s at 539.9 eV in H2O gas (as given by Ozaki et al., 2016); Ti 2p3/2 at 453.8 eV from the Fermi level in titanium (as given by the X-Ray Data Booklet), with HSE06 made to match r²SCAN on TiCl4 gas instead. ", "known_errors": "Our lab check was on OH, water and small molecules on oxides, half of them on TiO₂. r²SCAN missed 14 measured shifts between two lines of one element in one sample by 0.30 eV on average, or 11% of their mean size (HSE06 by 0.31 eV and PBEsol by 0.29 eV), and by 1.1 at most, and had the right sign in 14 of the 14 of 0.2 eV or more. It missed 4 distances between lines of unlike elements by 0.34 eV on average, or 0.16% (HSE06 by 0.26 eV and PBEsol by 0.53 eV), and by 0.5 at most. That met our own marks. It had no case like this one, with such a species on this sort of substrate, so these values' errors may be larger. A transition metal's own line in a compound is less sure: r²SCAN missed 6 measured shifts of Ti, Cr, Fe and Co between gases by 0.45 eV on average, or 18% (HSE06 by 0.30 eV). The scale of Hf and Ti is set in a metallic crystal, and carries over to other materials less well. On such scales r²SCAN's binding energies of gases were off from measurements by -0.1 to +0.1 eV for Sn, -1.2 to -0.3 eV for Ti, -1.1 to -0.3 eV for Cr, +0.3 to +0.4 eV for Fe and +0.2 to +0.9 eV for Co (at most 0.3%), and no other element was tested. A distance between such a line and another element's has that error too, and shifts between like compounds should be surer. On the molecules by which we chose the PAW files, r²SCAN's shifts differed on average from those of all-electron PySCF, whose whole core relaxes, by 0.04 eV for Hf (2%; 3 molecules; 0.25 eV in the final-state part alone), 0.09 eV for Cl (3%; 7 molecules; 0.03 eV in the final-state part alone), 0.03 eV for O (2%; 8 molecules; 0.05 eV in the final-state part alone) and 0.09 eV for Ti (3%; 3 molecules; 0.10 eV in the final-state part alone). In tests on a few insulators and semiconductors, a line moved by 0.03 eV on average and 0.16 at most with the holes twice as far apart, at the same coverage (21 holes, in PBEsol); by 0.03 eV on average and 0.10 at most with a thicker slab (9 holes, in PBEsol); by 0.01 eV on average and 0.08 at most with a finer k-mesh (15 holes, in PBEsol); by 0.03 eV on average and 0.13 at most with a cutoff of 600 eV and exact projectors (9 holes, in r²SCAN). Between our thin slabs of one compound, the distance of the substrate's own lines from each other varies by up to about 0.4 eV (0.7 in SrTiO₃). No shift of a surface species from a free molecule was checked against measurements, and such a one also has the error of the face's vacuum level. The lines are for this coverage, and include the field of the species in the other cells. In three PBEsol tests outside metals, a quarter of the coverage moved a line by 0.14 to 0.37 eV, or 14 to 27% of the species' change to the vacuum level. A line also depends on its structure: bonds 0.02 Å shorter moved one molecule's Hf 4f by 0.22 eV.", "substrate": {"about": "Its own lines are of a hole on one atom near the clean slab's middle, which is only 5 Å under its outermost atoms, moved by their initial-state shifts to the mean of that element's atoms there.", "binding_energy_eV": {"Ti 2p3/2": {"r²SCAN": 463.5, "HSE06": 463.84, "PBEsol": 463.03}, "O 1s": {"r²SCAN": 535.65, "HSE06": 535.76, "PBEsol": 535.69}}, "standard_deviation_of_those_atoms'_levels_in_r²SCAN_eV": {"Ti": 0.06, "O": 0.12}, "electronic_permittivity_in_the_slab's_middle_in_r²SCAN": 5.7, "change_of_the_vacuum_level_from_the_clean_face's_in_r²SCAN_eV": 0.57}, "lines": [{"line": "Hf 4f7/2", "atom": "Hf1", "which_is": "Hf in Cl3Hf, bonded to 3 Cl, and to 2 O of the surface", "atoms_like_it_with_itself": 1, "bond_lengths_ang": {"Cl": [2.34, 2.35, 2.39], "surface O": [1.95, 2.18]}, "height_over_the_clean_face's_outermost_heavy_atom_ang": 1.4, "binding_energy_eV": {"r²SCAN": 22.34, "HSE06": 22.38, "PBEsol": 21.94}, "shifts": [{"from": "free HfCl4's Hf bonded to 4 Cl", "eV": {"r²SCAN": -1.92, "HSE06": -1.89, "PBEsol": -1.95}, "initial-state_part_in_r²SCAN_eV": -0.76, "final-state_part_in_r²SCAN_eV": -1.16}], "in_r²SCAN": {"bader_charge_without_and_with_the_hole_e": [2.47, 2.53], "species'_gain_of_bader_electrons_with_the_hole": 0.34, "correction_for_the_hole's_images_already_included_eV": 2.81}}, {"line": "Cl 2p3/2", "atom": "Cl2", "which_is": "Cl in Cl3Hf, bonded to Hf", "atoms_like_it_with_itself": 2, "bond_lengths_ang": {"Hf": [2.35]}, "height_over_the_clean_face's_outermost_heavy_atom_ang": 1.8, "binding_energy_eV": {"r²SCAN": 203.8, "HSE06": 203.84, "PBEsol": 203.81}, "shifts": [{"from": "free HfCl4's Cl bonded to Hf", "eV": {"r²SCAN": -2.33, "HSE06": -2.31, "PBEsol": -2.33}, "initial-state_part_in_r²SCAN_eV": -1.16, "final-state_part_in_r²SCAN_eV": -1.17}], "in_r²SCAN": {"bader_charge_without_and_with_the_hole_e": [-0.62, 0.09], "species'_gain_of_bader_electrons_with_the_hole": 0.17, "range_of_the_like_atoms'_initial-state_shifts_from_this_one_eV": [0.0, 0.12], "correction_for_the_hole's_images_already_included_eV": 2.87}}, {"line": "Cl 2p3/2", "atom": "Cl3", "which_is": "Cl in Cl3Hf, bonded to Hf", "atoms_like_it_with_itself": 1, "bond_lengths_ang": {"Hf": [2.34]}, "height_over_the_clean_face's_outermost_heavy_atom_ang": 2.5, "binding_energy_eV": {"r²SCAN": 204.54, "HSE06": 204.58, "PBEsol": 204.55}, "shifts": [{"from": "free HfCl4's Cl bonded to Hf", "eV": {"r²SCAN": -1.59, "HSE06": -1.57, "PBEsol": -1.59}, "initial-state_part_in_r²SCAN_eV": -0.53, "final-state_part_in_r²SCAN_eV": -1.06}], "in_r²SCAN": {"bader_charge_without_and_with_the_hole_e": [-0.61, 0.11], "species'_gain_of_bader_electrons_with_the_hole": 0.16, "correction_for_the_hole's_images_already_included_eV": 2.96}}, {"line": "O 1s", "atom": "O4", "which_is": "surface O bonded to H and Ti, and to Hf of the species", "atoms_like_it_with_itself": 1, "bond_lengths_ang": {"H": [0.99], "Ti": [1.91], "species Hf": [2.18]}, "hydrogen_bonds": ["donated to O, 1.79 Å from the H"], "height_over_the_clean_face's_outermost_heavy_atom_ang": -0.1, "binding_energy_eV": {"r²SCAN": 537.07, "HSE06": 537.15, "PBEsol": 537.03}, "shifts": [{"from": "the substrate's own line", "eV": {"r²SCAN": 1.42, "HSE06": 1.39, "PBEsol": 1.34}, "initial-state_part_in_r²SCAN_eV": 0.29, "final-state_part_in_r²SCAN_eV": 1.13}], "in_r²SCAN": {"bader_charge_without_and_with_the_hole_e": [-1.31, -0.86], "correction_for_the_hole's_images_already_included_eV": 2.56}}, {"line": "O 1s", "atom": "O5", "which_is": "surface O bonded to Ti, and to Hf of the species", "atoms_like_it_with_itself": 1, "bond_lengths_ang": {"Ti": [1.77], "species Hf": [1.95]}, "height_over_the_clean_face's_outermost_heavy_atom_ang": -0.2, "binding_energy_eV": {"r²SCAN": 535.67, "HSE06": 535.69, "PBEsol": 535.73}, "shifts": [{"from": "the substrate's own line", "eV": {"r²SCAN": 0.02, "HSE06": -0.06, "PBEsol": 0.05}, "initial-state_part_in_r²SCAN_eV": -0.39, "final-state_part_in_r²SCAN_eV": 0.41}], "in_r²SCAN": {"bader_charge_without_and_with_the_hole_e": [-1.13, -0.7], "correction_for_the_hole's_images_already_included_eV": 2.58}}], "agreement_of_the_functionals": {"shifts_whose_sign_they_agree_on": 4, "shifts_whose_sign_they_disagree_on": 0, "other_shifts_within_0.1_eV_of_zero_in_one_or_more": 1, "their_mean_span": "0.06 eV, or 4% of the shifts' mean size"}, "clean_face's_top_atoms'_binding_energies_in_r²SCAN_eV": ["O bonded to H and Ti, 0.1 Å deep: 536.17", "O bonded to H and Ti, 0.1 Å deep: 536.97", "O bonded to 2 Ti, 0.9 Å deep: 535.73", "O bonded to 3 Ti, 1.9 Å deep: 535.79", "O bonded to 3 Ti, 3.5 Å deep: 535.63"], "structure": {"about": "In Å, with z along the outward normal. The atoms with lines are numbered, and the rest of the species and the slab's nearest atoms follow.", "cell_ang": [[11.325, 0.0, 0.0], [0.0, 11.325, 0.0], [0.0, 0.0, 24.0]], "atoms": ["Hf1 0.00 0.00 0.00", "Cl2 -1.33 -1.89 0.43", "Cl3 2.02 0.23 1.16", "O4 0.91 -1.32 -1.47", "O5 0.03 1.16 -1.57", "Cl -1.44 1.53 1.15", "H 1.90 -1.27 -1.48", "Ti 0.21 2.28 -2.91", "Ti 0.26 -2.38 -2.92", "H -2.94 1.58 -0.56", "O 2.12 -2.40 -3.47", "H 3.61 1.48 -0.53", "O -1.68 2.19 -3.38", "O 3.69 -1.26 -1.62", "O 2.12 2.04 -3.33", "O 0.25 3.98 -2.28", "O 0.18 -4.04 -2.31", "O -3.69 -1.20 -1.56", "O -1.60 -2.03 -3.30", "H 3.92 -0.30 -1.46", "O -3.45 1.33 -1.36", "O 4.03 1.24 -1.37", "O 0.22 1.84 -4.88", "H -3.65 -0.21 -1.39", "O 0.24 -1.95 -4.88"]}, "run_times": ["the ground state of a slab in VASP, in PBEsol and then r²SCAN, with its answer to a field (129 atoms): 1,696 s on 16 vCPUs (AMD EPYC).", "the ground state of a slab in VASP, in PBEsol and then r²SCAN and then HSE06 (129 atoms): 6,208 s on 16 vCPUs (AMD EPYC).", "a core hole of a slab in VASP, in PBEsol and then r²SCAN, 5 runs (129 atoms): 787 to 1,197 s each on 16 vCPUs (AMD EPYC, Intel Xeon).", "a core hole of a slab in VASP, in PBEsol and then r²SCAN and then HSE06, 5 runs (129 atoms): 1,921 to 3,273 s each on 16 vCPUs (AMD EPYC, Intel Xeon)."]}